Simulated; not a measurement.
{"formula": "YCrAl5", "space_group": "P4/mmm", "property": "orbital make-up of the electronic states", "method": {"name": "r²SCAN, with Löwdin's projections of the states", "program": "our DFT code", "known_error": "In our tests on 61 crystals, our DFT code and VASP agreed within 0.05 eV on a centre and 1 point on a share nine times in ten, but another choice of orbitals often changes a share by 10 to 60% of itself, and typically moves a centre by 0.1 eV, or by 0.3 for an early metal's d and 0.7 for a metal's p."}, "notes": ["Our DFT code projects the states on free atoms' orbitals, made orthogonal by Löwdin's method, and our own script averages over energy, so counts and shares are approximate.", "A shell's centre is the mean energy of the middle 80% of its filled states, over all its element's atoms, and its marks are the means around their 10% and 90% points. Its count includes its share of the bonds, so a formally empty shell has one too.", "Energies are from the Fermi level, and states are counted down to −17 eV. A shell may have gaps between its marks, so its centre is a mean and needn't be a level. Weight in a distant band can pull a mark far out, and the centre too.", "Densities of states are of both spins, and are converged to about 5%, except beside narrow peaks and in dips. Those at the Fermi level are averaged over about 0.1 eV, so beside a steep edge they take in its tail.", "The rest of the states lies in shells that aren't named, such as most elements' outer s, or in no orbital, as between the atoms. Most metals' empty p shells aren't projected on, so their neighbours' counts and shares take in part of that weight.", "The d shell of Y is wide enough to take in part of the neighbours' states, so its weight in the filled states and at the Fermi level can be too high.", "The remaining notes are on the crystal's structure and ground state.", "r²SCAN puts the magnetic metals Cr, Fe and Co too low in energy beside many of their compounds, so one that has been made can seem unstable, most of all where that element is among its competing phases.", "r²SCAN can give a metal moments that are too large, or that the real one lacks, and can choose the wrong order."], "structure": {"cell": {"a": 4.32, "c": 6.968}, "sites": [["Y", "1a", 0, 0, 0], ["Cr", "1b", 0, 0, 0.5], ["Al", "1c", 0.5, 0.5, 0], ["Al", "4i", 0, 0.5, 0.3017]], "relaxed_in": "r²SCAN", "starting_structure": "a calculated one from the Alexandria database"}, "values": {"filled_shells": {"Y 4d": {"electrons_per_atom": 2.6, "centre_eV": -2.53, "lower_mark_eV": -5.7, "upper_mark_eV": -0.6}, "Cr 3d": {"electrons_per_atom": 5.3, "centre_eV": -2.04, "lower_mark_eV": -3.8, "upper_mark_eV": -0.7}, "Al 3p": {"electrons_per_atom": 2.0, "centre_eV": -3.12, "lower_mark_eV": -6.8, "upper_mark_eV": -0.9}}, "states_at_the_fermi_level_per_eV_per_atom": 0.36, "mean_states_per_eV_per_atom_in_ranges_from_the_fermi_level": {"−1.5 to 0 eV": 0.48, "−0.3 to 0 eV": 0.38, "0 to 0.3 eV": 0.36, "0 to 1.5 eV": 0.45}, "shares_at_the_fermi_level_percent": {"Al 3p": 44, "Cr 3d": 30, "Y 4d": 17, "the rest": 10}, "states_at_the_fermi_level_per_eV_per_atom_of_its_element": {"Y 4d": 0.43, "Cr 3d": 0.74, "Al 3p": 0.22}}, "ground_state": {"method": "r²SCAN", "program": "our DFT code", "energy_above_hull_meV_per_atom": 115, "magnetic_order": "ferromagnetic"}, "notes_on_the_results": {"notes": ["Within 1.5 eV of the Fermi level the density of states, per eV and atom and averaged over about 0.1 eV, is highest (0.91) at the lower end of that range. Within 1.5 eV of the Fermi level it is lowest (0.33) at −0.40 eV."]}, "run_times": {"this_property": ["Our DFT code, r²SCAN single point with density of states (7 atoms, 320 k-points, 2,250-point k-mesh for the density of states, spin-polarised): 12 s on 16 vCPUs (AMD EPYC)."]}}